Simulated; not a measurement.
{"formula": "Ca3AsN", "space_group": "Pnma", "property": "relaxed structure and formation energy", "method": {"name": "r²SCAN", "program": "dft", "known_error": "On compounds other than oxides and halides in our tests, it missed measured formation enthalpies by 0.06 eV per atom and volumes by 1.6% on average. Its competing phases and elements may have used any of our builds. Put on one zero, their energies agreed within 0.13 meV per atom in nine of ten, but about one magnetic run in fifty ended in another state."}, "notes": ["A learned potential took the relaxation's first steps, and DFT finished it. No distortion of lower symmetry was looked for, except any that an order of spins or orbitals brings, so the crystal may be unstable against one.", "The hull is built from a list of measured and predicted phases of these elements, in the same method. Most of those were relaxed by a learned potential and then loosely by DFT, which in a few left the potential's cell as it was.", "A label such as Ca1 counts that element's sites, in the structure's order.", "The formation energy is relative to fcc Ca, black As (not its usual form) and N₂ molecules.", "The gap in r²SCAN is typically 20 to 30% too narrow, by our tests."], "values": {"formation_energy_eV_per_atom": -1.296, "energy_above_hull_meV_per_atom": 0, "cohesive_energy_eV_per_atom": 4.08, "band_gap_eV": 1.26, "gap_is_direct": true, "least_direct_gap_eV": 1.26, "density_g_per_cm3": 3.26, "volume_Å3_per_atom": 21.33, "magnetic_order": "none", "dimensions_of_bonding": 3, "is_polar": false, "nearest_neighbours_Å": {"Ca–N": 2.39, "Ca–As": 3.06}, "neighbours": {"Ca1": "2 N at 2.39 Å (167° apart), 4 As at 3.10 to 3.61 Å and 8 Ca (4 at 3.38 and 4 at 3.39 Å) [CaN₂As₄ octahedron, uneven bonds, angles 83 to 98°]", "Ca2": "2 N at 2.40 Å (163° apart), 4 As at 3.06 to 3.77 Å and 8 Ca (4 at 3.38, 2 at 3.39 and 2 at 3.40 Å) [CaN₂As₄ octahedron, uneven bonds, angles 81 to 100°]", "As": "12 Ca at 3.06 to 3.77 Å", "N": "6 Ca (2 at 2.39 and 4 at 2.40 Å)"}, "lowest_mixture_of_other_formulas": [{"formula": "Ca3As2", "space_group": "Pnma", "share_of_atoms": 0.5, "formation_energy_eV_per_atom": -1.376, "structure_is_from": "our own calculations"}, {"formula": "Ca3N2", "space_group": "Ia-3", "share_of_atoms": 0.5, "formation_energy_eV_per_atom": -0.953, "structure_is_from": "the Materials Project"}], "energy_above_that_mixture_meV_per_atom": -132}, "measured": ["Measured at an unlisted temperature: a = 6.720 Å, b = 9.533 Å and c = 6.725 Å (Chern et al., Journal of Solid State Chemistry, 1992; COD 1005009). The relaxed volume is 1.0% smaller. In the measured cell, the relaxed fractional coordinates put every atom within 0.05 Å of its measured place.", "Measured: volume 21.59 Å³/atom (diffraction).", "Measured: volume 21.54 Å³/atom (diffraction).", "Measured: volume 21.45 Å³/atom (diffraction)."], "structure": {"cell": {"a": 6.699, "b": 9.502, "c": 6.701}, "sites": [["Ca", "4c", 0.0062, 0.25, 0.0396], ["Ca", "8d", 0.2186, 0.0204, 0.7186], ["As", "4c", 0.4834, 0.25, -0.0019], ["N", "4a", 0, 0, 0]], "relaxed_in": "r²SCAN", "before_relaxation": {"source": "a measured one from the Crystallography Open Database", "space_group": "Pnma", "cell": {"a": 6.72, "b": 9.533, "c": 6.725}, "sites": [["Ca", "4c", 0.0057, 0.25, 0.0346], ["Ca", "8d", 0.221, 0.0171, 0.721], ["As", "4c", 0.49, 0.25, 0], ["N", "4a", 0, 0, 0]]}}, "notes_on_the_results": {"notes": ["Through its 4 As and 2 N, each Ca shares faces with 8 Ca, edges with 4 Ca, and corners with 22 Ca (Ca–N/As–Ca 112 to 180°).", "Another structure of this formula, one from the Materials Project in space group Pm-3m, lies 6 meV per atom above the crystal.", "The relaxed crystal is itself among the listed phases, one from the Materials Project, and the Materials Project or the COD lists a sample in its space group.", "No moments survive from a start with parallel spins.", "The band gap is direct, at Γ."]}, "run_times": {"relaxation_and_ground_state": ["r²SCAN single point, 2 runs (20 atoms): 23 s (24 k-points, spin-polarised) and 24 s (96 k-points) on 4 vCPUs (AMD EPYC).", "r²SCAN relaxation (20 atoms, 24 k-points, 5 steps): 11 s on 16 vCPUs (AMD EPYC).", "r²SCAN single point with band energies (20 atoms, 24 k-points, bands at 52 k-points): 12 s on 16 vCPUs (AMD EPYC).", "r²SCAN single point with band energies (20 atoms, 24 k-points, bands at 4 k-points): 11 s on 4 vCPUs (AMD EPYC).", "Together these used 10 vCPU-minutes."]}}